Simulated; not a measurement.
{"formula": "Cs2Sn(IO3)6", "space_group": "R-3", "property": "large polarons", "method": {"name": "r²SCAN, by Fröhlich's model and Feynman's solution of it, from the band masses, the Born charges and the vibrations at Γ", "program": "dft", "known_error": "In our tests on six simple semiconductors and halides, the electrons' coupling lay within 20% of the value that follows from measurements in five (listed by Devreese, arXiv:cond-mat/0004497) and was half of it in CuCl (whose measured phonon we took from memory), and holes, edges of d or f bands and compounds of Pb, Bi or Po weren't tested."}, "notes": ["Spin–orbit coupling is left out. Where an edge is made of the levels of Sn or I, other than s levels, it can change that carrier's mass severalfold, and the other values change with the mass.", "Masses are in electron masses, at the polar phonons' energy from each band edge, and α is the Fröhlich coupling. The model leaves out short-range forces, which can trap a carrier whatever its α.", "Here k is in the reciprocal vectors of the cell that is given.", "The remaining notes are on the crystal's structure and ground state.", "The gap in r²SCAN is typically 20 to 30% too narrow, by our tests."], "caution": "Some of these results are doubtful; see the notes after them.", "structure": {"cell": {"a": 11.768, "c": 11.804}, "sites": [["Cs", "6c", 0, 0, 0.3385], ["Sn", "3a", 0, 0, 0], ["I", "18f", 0.0227, 0.4065, 0.7766], ["O", "18f", 0.0348, 0.5738, 0.3598], ["O", "18f", 0.0557, 0.1544, 0.1094], ["O", "18f", 0.0594, 0.5375, 0.13]], "relaxed_in": "r²SCAN", "starting_structure": "a calculated one from the Materials Cloud three-dimensional crystals database, as copied in the data set Massive Atomic Diversity"}, "values": {"electron_frohlich_coupling": 3.89, "electron_polaron_binding_meV": 144, "electron_polaron_mass_m_e": 2.7, "hole_frohlich_coupling": 10.9, "hole_polaron_binding_meV": null, "hole_polaron_mass_m_e": null, "mean_longitudinal_polar_phonon_meV": 35}, "ground_state": {"method": "r²SCAN", "program": "dft", "energy_above_hull_meV_per_atom": 0, "magnetic_order": "none"}, "notes_on_the_results": {"notes": ["ε∞ is 3.62 and ε₀ is 9.97, and 1/ε∞ − 1/ε₀, as a mean over directions, is 0.176. The longitudinal polar modes that screen most lie between 12 and 102 meV. One mean stands for them only roughly.", "Electrons, at the zone-boundary point k = (0, 1, 0.5): the conductivity mass is 1.1, and α uses ⟨√m⟩² = 1.0. Summed over the polar modes, α is 3.89, and with a mean phonon of 35 meV the length √(ħ/2mω) is 10.2 Å. The polaron is bound by 144 meV, and its mass is 2.7. Another valley at Γ, 0.09 eV further from the gap, is left out.", "Holes, at a point near k = (0.2, 0.2, 0): the conductivity mass is 8.0, and α uses ⟨√m⟩² = 8.2. Summed over the polar modes, α is 10.87, and with a mean phonon of 35 meV the length √(ħ/2mω) is 3.6 Å. The polaron is bound by 542 meV, and its mass is 1500. By direction and band, the masses run from about 4.8 to 21 or more, so one mass stands for them only roughly. The polaron's binding and mass count as no value, since so strongly coupled a carrier may well trap itself and hop, which a large polaron's model doesn't describe.", "Each band within 0.12 eV of an edge is calculated out to 0.4 Å⁻¹ from it, and interpolated smoothly between the calculated directions. The conductivity mass is from the carriers' mean squared speed in those bands, by Boltzmann's weights. Their kT is set to two fifths of the phonons' energy, so that a parabolic band's current would be carried at that energy.", "For the coupling and the range of masses, a band is taken as a parabola in each direction, which understates α and the polaron's mass where it flattens further out. Where it doesn't reach the phonons' energy, the parabola is fitted where it comes nearest to that, and is rough. In the coupling, a split-off band counts by its Boltzmann factor at 300 K, or is left out if it's over 0.04 eV away and flat in some direction. A polaron's mass is the conductivity mass times the factor that Feynman's whole solution gives for the ellipsoid that best fits its band."]}, "run_times": {"this_property": ["r²SCAN DFPT Γ-point phonons, permittivity and Born charges with their ground state (27 atoms, 3×3×3 k-mesh, further k-points of its own for the field's response): 42 s on 16 vCPUs (AMD EPYC).", "r²SCAN single point with band energies, 2 runs (27 atoms, 3×3×3 k-mesh): 13 s (bands at 77 k-points) and 33 s (bands at 393 k-points) on 16 vCPUs (AMD EPYC).", "r²SCAN single point with band energies, 3 runs (27 atoms, 3×3×3 k-mesh): from 17 s (bands at 3 k-points) to 19 s (bands at 1 k-point) on 4 vCPUs (Intel Xeon), summing to 55 s.", "Together these used 27 vCPU-minutes."]}}